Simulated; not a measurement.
{"formula": "BaMnAlF7", "space_group": "C2/c", "property": "magnetic ground state among collinear orders", "method": {"name": "r²SCAN+U (U = 1.7 eV on Mn)", "program": "dft", "known_error": "On oxides and halides with a U in our tests, it told rightly whether a magnet has a net moment or is an antiferromagnet in 158 of 184, missed measured ordered moments by 0.3 μB on average, and gave an order to 10 of 11 that really have none. Its competing phases and elements may have used any of our builds. Put on one zero, their energies agreed within 0.13 meV per atom in nine of ten, but about one magnetic run in fifty ended in another state."}, "notes": ["The moments are spins alone, and a site's is that within a sphere whose radius is about 0.4 of its atom's shortest bond.", "A label such as Mn1 counts that element's sites, in the structure's order.", "In our tests on five chlorides and bromides, the gap in r²SCAN with a U was up to 1.5 eV too narrow. We have tested no fluoride, whose gap may be several eV too narrow."], "caution": "Some of these results are doubtful; see the notes after them.", "values": {"magnetic_order": "ferrimagnetic", "kind_of_order_is_decided_in_this_method": true, "net_moment_μB_per_formula_unit": 0.0, "site_moments_μB": {"Mn1": 4.23, "Mn2": -4.23}, "list_of_orders": [{"order": "spins opposed in all of the Mn1–Mn2 pairs at 3.63 Å, all of the Mn1–Mn1 pairs at 5.21 Å, none at 7.24 Å and half at 7.33 Å", "energy_meV_per_magnetic_atom": -6.3}, {"order": "the ground state's order (spins opposed in all of the Mn1–Mn2 pairs at 3.63 Å, none of the Mn1–Mn1 pairs at 5.21 Å, none at 7.24 Å and none at 7.33 Å)", "energy_meV_per_magnetic_atom": -6.3}, {"order": "spins opposed in all of the Mn1–Mn2 pairs at 3.63 Å, none of the Mn1–Mn1 pairs at 5.21 Å, none at 7.24 Å and all at 7.33 Å", "energy_meV_per_magnetic_atom": -6.3}, {"order": "parallel spins", "energy_meV_per_magnetic_atom": 0}]}, "structure": {"cell": {"a": 13.701, "b": 5.21, "c": 14.49, "beta": 91.62}, "sites": [["Ba", "8f", 0.19, 0.462, 0.1211], ["Mn", "4a", 0, 0, 0], ["Mn", "4e", 0, 0.9524, 0.25], ["Al", "8f", 0.1193, 0.4926, 0.8751], ["F", "8f", 0.0023, 0.3987, 0.6571], ["F", "8f", 0.063, 0.0724, 0.1293], ["F", "8f", 0.0814, 0.3333, 0.4756], ["F", "8f", 0.1187, 0.2302, 0.302], ["F", "8f", 0.1274, 0.2058, 0.9507], ["F", "8f", 0.1619, 0.2906, 0.7814], ["F", "8f", 0.2435, 0.4475, 0.4116]], "relaxed_in": "r²SCAN+U (U = 1.7 eV on Mn)", "starting_structure": "a calculated one from the Materials Project"}, "ground_state": {"method": "r²SCAN+U", "program": "dft", "energy_above_hull_meV_per_atom": 0}, "notes_on_the_results": {"notes": ["By their coarse meshes of k-points, the list's energies can be several meV off.", "Its opposed Mn moments are equal, as in an antiferromagnet, and it counts as ferrimagnetic only because no symmetry relates their sites. Spins are opposed in all of the Mn1–Mn2 pairs at 3.63 Å and in none of the Mn1–Mn1 pairs at 5.21 Å.", "This is the lowest state found from ten collinear starts. The list's distances and energies, per Mn, are from rougher runs with fewer k-points, on the structure relaxed from parallel spins. With the full k-points, and relaxed only where that promised a gain, this state lies 6.3 meV per Mn below parallel spins. Relaxing this order promised next to no gain, so its structure is the one to which the parallel start relaxed. The list leaves out further states, from −3.1 up."]}}